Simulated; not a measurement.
{"formula": "Mg2Al2Se5", "space_group": "P-3m1", "property": "point defect", "of": {"defect": "F on Se's site", "site": ["Se", "2d", "1/3", "2/3", 0.8126]}, "method": {"name": "r²SCAN+rVV10 supercell at one k-point, searched from several starting structures in PBEsol, corrected for its size, and set against HSE06's band edges", "program": "VASP 6.6.1, with our DFT code for the band edges and the permittivity, and pydefect 0.10.1 for the correction"}, "notes": ["Charges from +1 to −1 were calculated, in a supercell of 63 atoms whose images lie 10.2 Å apart. There, at one mean-value k-point, away from Γ, VASP relaxed 13 defect structures with PBEsol, and then, with r²SCAN+rVV10, the best at each charge that the defect held. A relaxation stops, often at its first step in the second functional, once it is predicted to gain under 4 meV more in the first or 8 meV in the second, and that gain is counted. One that runs out of steps may have up to 50 meV left. The size correction (after Kumagai and Oba) uses a static permittivity of 7.3 to 10.5 by axis. Of three sites it is on the one that is lowest at a charge of +1, by 0.69 and 1.07 eV in PBEsol. Its other charges were started only there, and on another site its levels may differ.", "Only the nearest neighbours are listed, so longer bonds may be left out.", "The remaining notes are on the crystal's structure and ground state.", "The gap in r²SCAN+rVV10 is typically 20 to 30% too narrow, by our tests."], "caution": "Some of these results are doubtful; see the notes after them.", "structure": {"cell": {"a": 3.873, "c": 16.034}, "sites": [["Mg", "2d", "1/3", "2/3", 0.099], ["Al", "2d", "1/3", "2/3", 0.67], ["Se", "1a", 0, 0, 0], ["Se", "2d", "1/3", "2/3", 0.3956], ["Se", "2d", "1/3", "2/3", 0.8126]], "relaxed_in": "r²SCAN+rVV10", "starting_structure": "a calculated one from the Materials Project"}, "values": {"host_band_gap_eV": 2.13, "stable_charges": null, "transition_levels": [{"charges": "+1/0", "above_valence_band_eV": null, "below_conduction_band_eV": null}, {"charges": "0/-1", "above_valence_band_eV": null, "below_conduction_band_eV": null}], "formation_energy_with_fermi_level_at_valence_band_top_eV": {"+1": -0.5, "0": null, "-1": 3.17}, "formation_energy_with_fermi_level_in_mid_gap_eV": null, "growth_for_these_energies": {"favours_the_defect": "most", "chemical_potentials_from_elements_at_0_K_eV": {"F": -5.21, "Se": -1.71}, "in_equilibrium_with": ["the phases into which the crystal would decompose, in its place", "elemental Al", "solid MgSe from the Materials Project", "solid MgAl₂Se₄ (structure by analogy)", "solid AlF₃ from the Materials Project"]}, "unpaired_electrons": {"+1": 0, "0": 1, "-1": 0}}, "ground_state": {"method": "r²SCAN+rVV10", "program": "our DFT code", "energy_above_hull_meV_per_atom": 17, "magnetic_order": "none"}, "notes_on_the_results": {"notes": ["Aligned by the mean electrostatic potential, HSE06's valence-band top lies 0.30 eV below r²SCAN+rVV10's, and its conduction-band bottom 0.02 eV above r²SCAN+rVV10's, whose gap is 1.81 eV with the supercell's settings. Unless it is said below, a deep level stays put while those edges move, so its depth changes by that edge's shift.", "At a charge of +1, it has 1 Al at 1.70 Å, where Se had 1 Al at 2.29 Å and 3 Mg at 2.65 Å (of which 3 Mg are now 3.04 to 3.10 Å away), and lies 0.5 Å off the site. At a charge of −1, it has 3 Mg at 2.06 Å, where Se had 1 Al at 2.29 Å and 3 Mg at 2.65 Å (of which 1 Al is now 2.83 Å away), and lies 1.0 Å off the site. At a charge of 0 the defect has the localised electron. 36% of its orbital is on one Al, with 43% in all on three Se and 8% on one F nearby. The Al's bond to F, of 1.70 Å, lengthens by 0.10 Å, and its 3 bonds to Se, of 2.45 Å, lengthen by between 0.17 and 0.36 Å. The Al moves 0.39 Å relative to those neighbours.", "These energies put the crystal 17 meV per atom above its competing phases of other formulas, which is within the functional's error, so it is taken as level with them, which narrows the chemical potentials' range or fixes them.", "The following capture's numbers are only for information, and aren't settled, since the energy of one of its two charges isn't. At a charge of 0 the defect can capture a hole from the valence-band top, which frees 1.81 eV. The atoms then move, by 5.0 amu^½ Å in mass-weighted distance, and give 1.33 eV to phonons, so the emission peaks at 0.48 eV. Of that relaxation, 0.19 eV is the correction for the cell's size, mostly for the ions' polarisation beyond it. The motion and its forces are only those within the cell. By the forces that set off that motion, the phonons' mean energy is 26 meV, and so the Huang–Rhys factor is 50. That makes the band 0.44 eV wide at half its height in the cold, and 0.64 eV at 300 K. The two states' parabolas cross 0.04 eV up, which is the classical barrier to capture without light. Any error in HSE06's gap passes into these energies.", "At a charge of 0 the electron is loosely trapped. In our tests such ones came out up to 1.1 eV deeper than in HSE06, so that charge's energy and levels aren't settled. That charge may be the lowest in mid-gap, so the energy there isn't settled.", "These numbers aren't settled, and are only for information. The charges that came out stable are +1, 0 and −1. With the Fermi level at the valence-band top, the formation energy came out at 1.31 eV at a charge of 0. A localised carrier's energy is from an orbital of the distorted cell without it, and moves with its band edge from r²SCAN to HSE06. Counted from the valence-band top, the runs put the level (+1/0) at 1.81 eV and the level (0/−1) at 1.85 eV. In mid-gap the formation energy came out at 0.57 eV.", "F₂ is taken as no richer than at 1000 K and 1 bar, and all else is at 0 K. With the Fermi level less than 0.50 eV above the valence-band top its energy is below zero, so it would form until it had pushed the Fermi level back."], "on_the_method": {"known_error": "Twenty donors' levels were 0.15 eV from measured ones on average, but the seven deeper than 0.1 eV were 0.4 off and the worst 1.4; formation energies were 0.5 eV off for Schottky and Frenkel pairs, nearly all in halides, and a like calculation of neutral oxygen vacancies was 0.8 eV off."}}, "run_times": {"this_property": ["Our DFT code, r²SCAN single point, 2 runs (9 atoms): 9 s (72 k-points) and 9 s (225 k-points) on 4 vCPUs (AMD EPYC).", "Our DFT code, r²SCAN single point with band energies, 2 runs (9 atoms, 72 k-points): 9 s (bands at 3 k-points) and 12 s (bands at 55 k-points) on 4 vCPUs (AMD EPYC).", "Our DFT code, HSE06 single point with band energies (9 atoms, 72 k-points, bands at 1 k-point): 37 s on 16 vCPUs (AMD EPYC).", "Our DFT code, r²SCAN single point with band energies (9 atoms, 144 k-points, bands at 4 k-points): 7 s on 4 vCPUs (AMD EPYC).", "Our DFT code, r²SCAN DFPT Γ-point phonons, permittivity and Born charges with their ground state (9 atoms, 98 k-points, 300-point k-mesh for the density and further k-points of its own for the field's response): 44 s on 16 vCPUs (AMD EPYC).", "pydefect, finite-size charge corrections, 15 runs: 3 to 4 s each on 4 vCPUs (AMD EPYC), summing to 58 s.", "Its runs, timed or not, include those on the perfect crystal, and any on an element, but not those behind its hull of competing phases."]}}